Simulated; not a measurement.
{"reaction": "[Ag(H₂O)₄]⁺ + C₂H₄NO₂⁻ ⇌ [Ag(C₂H₄NO₂)(H₂O)₂] + 2 H₂O", "what": "Binding of C₂H₄NO₂⁻, to give Ag(I) with 1 × glycinate, at a net charge of 0", "ligand": {"name": "glycinate", "as_a_neutral_molecule": "C₂H₅NO₂", "SMILES_without_its_movable_protons,_and_with_its_donors_numbered": "[NH2:1]CC([O-:2])=[O:3]"}, "about": "An equilibrium in water at 25 °C and infinite dilution, of the sort that decides what wet etches, cleans and polishes dissolve and keep in solution. A complex here has one central atom, and is given in its lowest form found, with whatever number of bound waters that has. Ions and ligands are crossed to fill series, so many of these species would really precipitate, polymerise or react further, or form too slowly to be seen, and none of that is considered.", "series": ["Binding of C₂H₄NO₂⁻, to give M(I) with 1 × glycinate, at a net charge of 0", "Binding of L, with a charge of −1, to give Ag(I) with 1 × L, at a net charge of 0", "Binding of C₂H₄NO₂⁻, to give Ag(I) with n × glycinate, at a net charge of +1 − n"], "method": {"solvent": "There are two models of the water, both inside a continuum. The fuller one gives each solute 12 explicit outer waters, beyond any that are bound to its centre. The other has no outer waters. The continuum has no hydrogen bonds, and hydrates small or highly charged ions too weakly, so without outer waters a reaction that neutralises charge is often too favourable by many powers of ten.", "structures": "The learned potential OrbMol-v2, with a cheap continuum and corrections from DFT, searched the number of bound waters, the donors, the protons' places, the shape and the conformation. The lowest forms were then relaxed in B3LYP-D4 by PySCF, in C-PCM water with SMD's radii, with def2-SVP on H to F, def2-TZVP on heavier atoms (less the main groups' f functions), and diffuse functions on N, chalcogens and halogens. They were ranked by their free energy in ωB97M-V, the main method, less 8 kJ/mol for each bound water, which is our estimate of its gain from outer waters. The lowest was given outer waters, as were any close second and any likely form with one or two more bound waters, which may last only among outer ones. The lowest of those was then taken, by that method and the potential's vibrations, or by DFT's own where those were in doubt. It's used in every method. The model with no outer waters uses the form from which that cluster was begun, which needn't be its own lowest. Except under its clusters, a species is described below as it is with no outer waters.", "outer_waters": "The learned potential searched about 250 arrangements of the outer waters on that form, and B3LYP-D4 relaxed the whole of the likeliest cluster in which the solute keeps its protons and ligands. Its vibrations are from one-sided differences of DFT's forces, less the potential's estimate of their anharmonic error. A solute X has the chemical potential of X(H₂O)₁₂, less that of (H₂O)₁₂ at a twelfth of the liquid's concentration. One minimum so stands for the liquid's many arrangements. Bound waters may come off as it relaxes, which leaves more than 12 outer ones, and those further ones are subtracted at water's own chemical potential. The solute's conformation isn't searched again among the waters, so it may keep an inner hydrogen bond that they would really open. A free ligand, or an ion with only water's ligands, usually has the mean of two or three independent searches. Any CCSD(T) value with outer waters is ωB97M-V's, plus what CCSD(T) changes in the reaction without them, in which each proton is for this counted as H₃O⁺ less H₂O. There is none if a species has another form among the waters.", "free_energies": "All methods share the terms for nuclear motion: a rigid rotor with B3LYP-D4's unscaled harmonic vibrations, from differences of its forces, with Grimme's free-rotor entropy for modes under about 100 cm⁻¹. Small imaginary wavenumbers, which waters' nearly free turns often give, count as real. The terms include the spin's multiplicity and the symmetry number, which for a complex and its clusters is that of its donors on the nearest ideal polyhedron, halved if it's chiral and its ligand isn't. A linear complex has the whole molecule's, if that is larger. Other forms, conformers and orbital degeneracy aren't counted. Solutes are at 1 mol/L, and water is the pure liquid.", "energies": "Final energies are single points by PySCF, in the def2-TZVPD basis with density fitting, in SMD's continuum of water at 25 °C, with SMD18's radii for Br and I and at least 2 Å for each metal. Elements past Kr have def2's scalar-relativistic core potentials, and there is no other relativity, no spin–orbit coupling and no counterpoise correction. The second continuum is C-PCM, with 1.2 times the van der Waals radii (1.32 Å for H, and at least 2.4 Å for metals) and no surface tensions. The values in a vacuum are on the same structures. There most ions with two or more negative charges don't bind their last electrons, which only the basis holds in. CCSD(T) is a composite estimate of its basis limit in a vacuum, with ωB97M-V's solvation energy added: Hartree–Fock in quadruple zeta, MP2's correlation extrapolated from triple and quadruple zeta (both by PySCF), and Psi4's DLPNO-CCSD(T) less its local MP2 in triple zeta, with its normal cut-offs, but for a tight one on pairs and looser ones on triples. The bases are jun-cc-pV(n+d)Z for H, B to F and Al to Cl, cc-pwCVnZ for the d block, and aug-cc-pwCVnZ less its highest diffuse shell for the heavier p block, with core potentials from Cu on. The d block's outer cores and the heavier p block's d shells are correlated, and other cores are frozen. On 14 small reactions of ours, the local approximation was 0.014 eV (0.6% of their mean size) from canonical CCSD(T) on average, and at most 0.04 eV (3%), and bound every complex a little too weakly.", "water": "With outer waters, a water molecule's chemical potential is the step from (H₂O)₁₂ to (H₂O)₁₃, by the means of about 16 searches of each. Without them, it's that of one molecule in the continuum, at 55.34 mol/L.", "properties": "Charges, spins and Wiberg's bond orders are of ωB97M-V's orbitals in SMD, in intrinsic atomic orbitals that are built on the free atoms' Hartree–Fock orbitals. The frontier levels are that calculation's too, where the lowest empty one is often a diffuse state, and the dipole is about the centre of mass.", "tests": "Of 464 species that were searched again with twice the starts, 13 came out over 14 kJ/mol lower with outer waters, which is 2.5 powers of ten in a constant, and 13 as much higher. The largest fall was 25 kJ/mol. Of 925 searches of outer waters on ions that had several, 1 ended over 25 kJ/mol above their middle one, or the lower of two. Such a stray is left out, but wouldn't be noticed in a complex with a ligand, which nearly always has only one. In 189 reactions with no outer waters, ωB97M-V/def2-QZVPPD was 2.9 kJ/mol from the main method on average (4.2% of their free energies' mean size). In 189 reactions with no outer waters, ωB97M-V by Psi4 was 0.9 kJ/mol from the main method on average (1.3% of their free energies' mean size).", "runs": "The runs below include those on rival forms, whose warnings needn't apply to the forms that are used."}, "doubts": ["Some of these results are doubtful; see the notes after them."], "results": [{"model": "with 12 outer waters", "equation": "[Ag(H₂O)₄]⁺ + C₂H₄NO₂⁻ ⇌ [Ag(C₂H₄NO₂)(H₂O)₂] + 2 H₂O", "known_error": "Against 553 binding constants that were measured, or follow from measured constants, ωB97M-V's values with 12 outer waters were 2.5 powers of ten off on average (50% of their mean size), with a mean error of +1.8. The other methods' average misses were: PBE0-D3(BJ) 3.3, r²SCAN-D4 2.9, CCSD(T) 2.5 (on 131). Between like-charged cases that differ only in the ion or the ligand, the 2741 changes were off by 67% of their measured mean size, and 92% of the 1754 of a power of ten or more had the right sign. Within one oxidation state, the 2708 changes were off by 67% of their measured mean size, and 92% of the 1736 of a power of ten or more had the right sign. The check of ωB97M-V, whose marks were 2 powers of ten, 50% and 85%, was missed. For the 172 with a ligand that we class, like this one, as binding by two donors, the mean error was +2.3, with a standard deviation of 1.8. For the 47 with this case's charges, the mean error was +0.0, with a standard deviation of 2.1. For the 23 with this ion, the mean error was +0.3, with a standard deviation of 2.7. For the 20 with this ligand, the mean error was +0.5, with a standard deviation of 1.9.", "scatter": "Independent searches of one solute's outer waters scatter by about 6 kJ/mol, which here is a standard deviation of about 1.4 in the value.", "log₁₀ K of binding": {"ωB97M-V": 1.6, "PBE0-D3(BJ)": 3.4, "r²SCAN-D4": 2.5}, "agreement": "The 3 methods agree in sign, and span 1.8, or 112% of ωB97M-V's value. They share the structures and the model of the water, whose errors aren't in that spread."}, {"model": "with no outer waters", "equation": "[Ag(H₂O)₅]⁺ + C₂H₄NO₂⁻ ⇌ [Ag(C₂H₄NO₂)(H₂O)₃] + 2 H₂O", "known_error": "Against 553 binding constants that were measured, or follow from measured constants, ωB97M-V's values with no outer waters were 9.3 powers of ten off on average (185% of their mean size), with a mean error of +9.3. The other methods' average misses were: PBE0-D3(BJ) 10.0, r²SCAN-D4 10.1, LC-ωPBE-D3(BJ) 10.4, CCSD(T) 9.1 (on 188). Between like-charged cases that differ only in the ion or the ligand, the 2741 changes were off by 121% of their measured mean size, and 93% of the 1754 of a power of ten or more had the right sign. Within one oxidation state, the 2708 changes were off by 120% of their measured mean size, and 93% of the 1736 of a power of ten or more had the right sign. The check of ωB97M-V, whose marks were 2 powers of ten, 50% and 85%, was missed. For the 172 with a ligand that we class, like this one, as binding by two donors, the mean error was +9.8, with a standard deviation of 4.6. For the 47 with this case's charges, the mean error was +7.4, with a standard deviation of 4.2. For the 23 with this ion, the mean error was +4.9, with a standard deviation of 3.1. For the 20 with this ligand, the mean error was +7.0, with a standard deviation of 3.0.", "log₁₀ K of binding": {"ωB97M-V": 7.0, "PBE0-D3(BJ)": 8.7, "r²SCAN-D4": 8.8, "LC-ωPBE-D3(BJ)": 8.3, "CCSD(T)": 8.4}, "agreement": "The 5 methods agree in sign, and span 1.8, or 26% of ωB97M-V's value. They share the structures and the model of the water, whose errors aren't in that spread.", "in_another_continuum": {"ωB97M-V in C-PCM": 8.4}}], "free_energy's_parts_kJ_per_mol": {"ωB97M-V energy in a vacuum": -446.2, "ωB97M-V SMD solvation": 388.2, "B3LYP-D4 nuclear motion, with spin and symmetry": 17.9, "total with no outer waters": -40.1, "ωB97M-V change to the model with outer waters": 30.9, "total with 12 outer waters": -9.2}, "species": [{"species": "[Ag(H₂O)₅]⁺", "spin": "singlet", "coordination_number": 5, "shape": "trigonal bipyramidal", "bonds_to_the_centre": [{"donor": "H₂O", "B3LYP-D4_lengths_Å": [2.478, 2.481, 2.489, 2.504, 2.505], "ωB97M-V_bond_orders": [0.09, 0.09, 0.09, 0.09, 0.09]}], "ωB97M-V_charges_e": {"Ag": 0.76, "H₂O, on average": 0.05}, "most_positive_proton": {"on": "O", "ωB97M-V_charge_e": 0.422, "B3LYP-D4_bond_length_Å": 0.97}, "ωB97M-V_levels_eV": {"highest filled": -9.679, "lowest empty": 0.232}, "ωB97M-V_dipole_D": 1.98, "ωB97M-V_SMD_solvation_energy_kJ_per_mol": -294.4, "CCSD_T1_diagnostic": 0.0101, "B3LYP-D4_zero_point_energy_kJ_per_mol": 302.8, "B3LYP-D4_symmetric_stretch_of_the_bonds_to_the_centre_cm⁻¹": 212, "symmetry_number": 6, "searched": {"relaxations by the learned potential": 264, "constitutions ranked by DFT": 9, "forms that DFT began to relax": 9}, "other_forms": [{"form": "[Ag(H₂O)₄]⁺", "spin": "singlet", "shape": "tetrahedral", "donors": {"H₂O": 4}, "free_energy_above_it_with_no_outer_waters_kJ_per_mol": {"ωB97M-V": -2.3, "PBE0-D3(BJ)": -3.1, "r²SCAN-D4": 1.9, "LC-ωPBE-D3(BJ)": -5.5}}, {"form": "[Ag(H₂O)₃]⁺", "spin": "singlet", "shape": "trigonal planar", "donors": {"H₂O": 3}, "free_energy_above_it_with_no_outer_waters_kJ_per_mol": {"ωB97M-V": -5.5, "PBE0-D3(BJ)": -7.2, "r²SCAN-D4": 1.0, "LC-ωPBE-D3(BJ)": -11.2}}, {"form": "[Ag(H₂O)₂]⁺", "spin": "singlet", "shape": "linear", "donors": {"H₂O": 2}, "free_energy_above_it_with_no_outer_waters_kJ_per_mol": {"ωB97M-V": -3.4, "PBE0-D3(BJ)": -7.4, "r²SCAN-D4": 3.2, "LC-ωPBE-D3(BJ)": -12.3}}], "forms_compared_with_outer_waters": {"about": "Each is from its own search, and as DFT left it. Their free energies are by ωB97M-V and the learned potential's vibrations, and are unsure by about 10 kJ/mol. ", "forms": [{"form": "[Ag(H₂O)₄]⁺", "spin": "singlet", "shape": "tetrahedral", "donors": {"H₂O": 4}, "free_energy_kJ_per_mol": 0}, {"form": "[Ag(H₂O)₃]⁺", "spin": "singlet", "shape": "T-shaped", "donors": {"H₂O": 3}, "free_energy_kJ_per_mol": 24}]}, "its_clusters_with_outer_waters": [{"its_form_in_this_cluster": {"form": "[Ag(H₂O)₄]⁺", "spin": "singlet", "shape": "tetrahedral", "donors": {"H₂O": 4}}, "hydrogen_bonds_given_to_the_outer_waters": 8, "hydrogen_bonds_taken_from_them": 4, "ωB97M-V_charge_on_them_e": 0.33, "B3LYP-D4_bonds_to_the_centre_Å": {"H₂O": [2.318, 2.388, 2.488, 2.581]}, "ωB97M-V_chemical_potential_less_that_with_no_outer_waters_kJ_per_mol": -4.4}, {"hydrogen_bonds_given_to_the_outer_waters": 10, "hydrogen_bonds_taken_from_them": 5, "ωB97M-V_charge_on_them_e": 0.33, "B3LYP-D4_bonds_to_the_centre_Å": {"H₂O": [2.447, 2.479, 2.513, 2.534, 2.548]}, "ωB97M-V_chemical_potential_less_that_with_no_outer_waters_kJ_per_mol": -2.5}]}, {"species": "C₂H₄NO₂⁻", "spin": "singlet", "most_positive_proton": {"on": "N", "ωB97M-V_charge_e": 0.298, "B3LYP-D4_bond_length_Å": 1.021}, "ωB97M-V_most_negative_donor's_charge_e": -0.8, "ωB97M-V_levels_eV": {"highest filled": -9.152, "lowest empty": 1.204}, "ωB97M-V_dipole_D": 8.14, "ωB97M-V_SMD_solvation_energy_kJ_per_mol": -314.9, "CCSD_T1_diagnostic": 0.0159, "B3LYP-D4_zero_point_energy_kJ_per_mol": 174.2, "symmetry_number": 1, "searched": {"relaxations by the learned potential": 132, "constitutions ranked by DFT": 1, "forms that DFT began to relax": 1}, "its_clusters_with_outer_waters": [{"hydrogen_bonds_given_to_the_outer_waters": 0, "hydrogen_bonds_taken_from_them": 6, "ωB97M-V_charge_on_them_e": -0.44, "ωB97M-V_chemical_potential_less_that_with_no_outer_waters_kJ_per_mol": -21.5}, {"hydrogen_bonds_given_to_the_outer_waters": 0, "hydrogen_bonds_taken_from_them": 6, "ωB97M-V_charge_on_them_e": -0.46, "ωB97M-V_chemical_potential_less_that_with_no_outer_waters_kJ_per_mol": -17.7}, {"hydrogen_bonds_given_to_the_outer_waters": 0, "hydrogen_bonds_taken_from_them": 5, "ωB97M-V_charge_on_them_e": -0.42, "ωB97M-V_chemical_potential_less_that_with_no_outer_waters_kJ_per_mol": -10.9}]}, {"species": "[Ag(C₂H₄NO₂)(H₂O)₃]", "spin": "singlet", "coordination_number": 4, "shape": "distorted seesaw", "opposite_each_other": ["H₂O and amine N of C₂H₄NO₂"], "bonds_to_the_centre": [{"donor": "amine N of C₂H₄NO₂", "B3LYP-D4_lengths_Å": [2.198], "ωB97M-V_bond_orders": [0.27]}, {"donor": "H₂O", "B3LYP-D4_lengths_Å": [2.254, 2.784, 2.786], "ωB97M-V_bond_orders": [0.15, 0.04, 0.04]}], "ωB97M-V_charges_e": {"Ag": 0.7, "C₂H₄NO₂": -0.73, "H₂O, on average": 0.01}, "most_positive_proton": {"on": "O", "ωB97M-V_charge_e": 0.432, "B3LYP-D4_bond_length_Å": 0.972}, "ωB97M-V_levels_eV": {"highest filled": -9.258, "lowest empty": 0.503}, "ωB97M-V_dipole_D": 13.11, "ωB97M-V_SMD_solvation_energy_kJ_per_mol": -159.5, "CCSD_T1_diagnostic": 0.0137, "B3LYP-D4_zero_point_energy_kJ_per_mol": 369.8, "symmetry_number": 1, "searched": {"relaxations by the learned potential": 352, "constitutions ranked by DFT": 44, "forms that DFT began to relax": 14}, "other_forms": [{"form": "[Ag(C₂H₄NO₂)(H₂O)]", "spin": "singlet", "shape": "T-shaped", "donors": {"amine N of C₂H₄NO₂": 1, "carboxyl O of C₂H₄NO₂": 1, "H₂O": 1}, "free_energy_above_it_with_no_outer_waters_kJ_per_mol": {"ωB97M-V": -14.4, "PBE0-D3(BJ)": -14.4, "r²SCAN-D4": -8.8, "LC-ωPBE-D3(BJ)": -20.3}}, {"form": "[Ag(C₂H₄NO₂)(H₂O)₂]", "spin": "singlet", "shape": "T-shaped", "donors": {"amine N of C₂H₄NO₂": 1, "H₂O": 2}, "free_energy_above_it_with_no_outer_waters_kJ_per_mol": {"ωB97M-V": -0.7, "PBE0-D3(BJ)": -1.8, "r²SCAN-D4": 2.3, "LC-ωPBE-D3(BJ)": -4.4}}], "B3LYP-D4_harmonic_wavenumbers_cm⁻¹": "27 35 37 51 58 61 71 91 94 156 164 191 192 201 253 282 325 371 374 449 474 535 547 604 640 680 754 905 968 1064 1094 1168 1291 1364 1439 1460 1565 1576 1580 1587 1598 3029 3141 3476 3486 3543 3553 3750 3820 3822 3824", "B3LYP-D4_atoms_Å": "Ag 0.000 0.000 0.000; N 2.128 -0.173 -0.519; C 2.966 -0.615 0.614; C 2.838 0.347 1.801; O 2.725 -0.155 2.952; O 2.847 1.584 1.544; H 2.447 0.744 -0.842; H 2.255 -0.812 -1.307; H 2.658 -1.624 0.915; H 4.033 -0.651 0.328; O -2.248 0.088 0.138; O 0.071 -1.148 2.536; O 0.220 2.470 1.270; H 0.189 3.089 0.526; H 0.973 -0.869 2.803; H -2.522 0.789 0.753; H -2.613 -0.730 0.514; H 1.175 2.257 1.379; H -0.521 -0.560 3.028", "forms_compared_with_outer_waters": {"about": "Each is from its own search, and as DFT left it. Their free energies are by ωB97M-V and the learned potential's vibrations, and are unsure by about 10 kJ/mol. ", "forms": [{"form": "[Ag(C₂H₄NO₂)(H₂O)₂]", "spin": "singlet", "shape": "T-shaped", "donors": {"amine N of C₂H₄NO₂": 1, "H₂O": 2}, "free_energy_kJ_per_mol": 0}, {"form": "[Ag(C₂H₄NO₂)(H₂O)]", "spin": "singlet", "shape": "T-shaped", "donors": {"amine N of C₂H₄NO₂": 1, "carboxyl O of C₂H₄NO₂": 1, "H₂O": 1}, "free_energy_kJ_per_mol": 2}]}, "its_clusters_with_outer_waters": [{"its_form_in_this_cluster": {"form": "[Ag(C₂H₄NO₂)(H₂O)₂]", "spin": "singlet", "shape": "T-shaped", "donors": {"amine N of C₂H₄NO₂": 1, "H₂O": 2}}, "hydrogen_bonds_given_to_the_outer_waters": 4, "hydrogen_bonds_taken_from_them": 6, "ωB97M-V_charge_on_them_e": -0.11, "B3LYP-D4_bonds_to_the_centre_Å": {"amine N of C₂H₄NO₂": [2.173], "H₂O": [2.203, 2.726]}, "ωB97M-V_chemical_potential_less_that_with_no_outer_waters_kJ_per_mol": -7.3}], "the_first_cluster's_B3LYP-D4_atoms_Å": "Ag 0.000 0.000 0.000; N 2.060 -0.191 -0.667; C 3.035 -0.607 0.360; C 2.901 0.205 1.649; O 2.845 -0.422 2.737; O 2.858 1.471 1.543; H 2.323 0.705 -1.096; H 2.089 -0.868 -1.432; H 2.879 -1.668 0.588; H 4.070 -0.481 -0.006; O -2.110 0.522 0.362; O 0.124 -1.409 2.331; O 0.631 3.151 1.049; H 0.423 3.187 0.083; H 1.084 -1.394 2.497; H -2.093 1.176 1.108; H -2.664 -0.261 0.646; H 1.364 2.509 1.147; H -0.231 -0.716 2.944; O 2.832 3.225 3.652; H 2.870 2.595 2.889; H 2.200 3.905 3.374; O -3.533 -1.633 1.009; H -3.049 -2.149 1.710; H -4.399 -1.428 1.394; O -2.332 1.877 -2.023; H -3.119 2.442 -2.038; H -2.387 1.380 -1.173; O -2.537 -1.370 5.131; H -3.420 -0.975 5.185; H -1.946 -0.640 4.822; O -0.801 0.475 4.102; H -1.103 1.218 3.530; H 0.095 0.726 4.448; O -1.603 2.349 2.272; H -2.153 3.121 2.477; H -0.770 2.700 1.843; O 1.770 0.934 4.877; H 2.192 0.409 4.151; H 2.044 1.850 4.653; O -2.093 -2.968 2.890; H -1.210 -2.599 2.665; H -2.329 -2.486 3.718; O -0.284 5.959 -2.367; H -0.402 6.552 -1.608; H -1.059 6.127 -2.927; O -0.007 3.307 -1.604; H -0.153 4.241 -1.879; H -0.849 2.826 -1.792; O 4.202 2.936 -0.311; H 3.724 2.388 0.361; H 4.162 3.841 0.032; O 2.467 2.315 -2.395; H 1.584 2.672 -2.150; H 3.081 2.647 -1.703"}], "notes_on_the_results": {"doubts": ["[Ag(H₂O)₅]⁺: It has an imaginary wavenumber of 127i cm⁻¹, which was counted as real, so it may not be a minimum."]}, "run_times": ["a search by a learned potential (OrbMol-v2, with a cheap continuum), with single points by B3LYP-D4 in C-PCM water in PySCF, 3 runs (3 to 13 atoms): 18 to 96 s each on 8 vCPUs (AMD EPYC).", "relaxation of the likeliest forms by B3LYP-D4 in C-PCM water, in PySCF, 3 runs (3 to 13 atoms): 17 to 245 s each on 4 vCPUs (AMD EPYC).", "a search by a learned potential (OrbMol-v2, with a cheap continuum), with single points and forces by B3LYP-D4 in C-PCM water in PySCF, 3 runs (16 to 19 atoms): 85 to 423 s each on 8 vCPUs (AMD EPYC, Intel Xeon).", "relaxation of the likeliest forms by B3LYP-D4 in C-PCM water, in PySCF, 4 runs (16 to 19 atoms): 109 to 493 s each on 8 vCPUs (AMD EPYC).", "vibrations by B3LYP-D4 in C-PCM water, in PySCF, 6 runs (3 to 13 atoms): 5 to 359 s each on 4 vCPUs (AMD EPYC, Intel Xeon).", "def2-TZVPD single points in PySCF, in four functionals in SMD water, and in ωB97M-V also in C-PCM and a vacuum, 11 runs (3 to 19 atoms): 11 to 455 s each on 4 vCPUs (AMD EPYC, Intel Xeon).", "vibrations by B3LYP-D4 in C-PCM water, in PySCF, 3 runs (16 to 19 atoms): 132 to 278 s each on 16 vCPUs (AMD EPYC, Intel Xeon).", "a search of outer waters by a learned potential (OrbMol-v2, with a cheap continuum), 9 runs (45 to 55 atoms): 672 to 1,246 s each on 32 vCPUs (AMD EPYC).", "relaxation with outer waters by B3LYP-D4 in C-PCM water, in PySCF, 9 runs (45 to 55 atoms): 470 to 1,038 s each on 16 vCPUs (AMD EPYC).", "def2-TZVPD single points in PySCF, in three functionals in SMD water, 8 runs (45 to 52 atoms): 553 to 974 s each on 16 vCPUs (AMD EPYC).", "vibrations with outer waters by B3LYP-D4 in C-PCM water, in PySCF, 9 runs (45 to 55 atoms): 1,184 to 2,456 s each on 32 vCPUs (AMD EPYC, Intel Xeon).", "def2-TZVPD single points in PySCF, in three functionals in SMD water (55 atoms): 665 s on 32 vCPUs (AMD EPYC)."]}